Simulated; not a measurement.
{"formula": "Ba14Rh3Ag6", "space_group": "P3m1", "property": "Bader charges", "method": {"name": "r²SCAN, with Bader's analysis of the density", "program": "our DFT code", "known_error": "In our tests on over 100 crystals, our DFT code's and VASP's mean charges of an element differed by 0.01 e in the median, and by about 0.3 e at most, in perchlorates, where our DFT code's match a calculation with all the electrons."}, "notes": ["Sites are numbered by element in the order of the structure's list, and are given only where an element's atoms differ by 0.05 e or more.", "A Bader charge is not an oxidation state: in a salt it's usually smaller, and in an alloy it also counts how the atoms share the space.", "Our own script averages the atoms' charges, and gives any maximum of the density on a bond between two like atoms of a non-metal or metalloid to those atoms.", "Electrons between the atoms, as in an electride, count as an atom's unless the density has a maximum there."], "values": {"mean_charges_e": {"Ba": 1.0, "Rh": -1.8, "Ag": -1.42}, "charges_of_unlike_sites_e": {"Ba1": 1.03, "Ba2": 1.01, "Ba3": 0.98, "Ba4": 0.94, "Ba5": 1.03, "Ba6": 1.02, "Rh1": -1.81, "Rh2": -1.84, "Rh3": -1.76}, "mean_basin_volumes_Å3": {"Ba": 36.4, "Rh": 44.3, "Ag": 48.9}}, "structure": {"cell": {"a": 11.654, "c": 7.964}, "sites": [["Ba", "1a", 0, 0, 0], ["Ba", "1b", "1/3", "2/3", 0.488], ["Ba", "3d", 0.122, 0.878, 0.4638], ["Ba", "3d", 0.2115, 0.7885, 0.9531], ["Ba", "3d", 0.5424, 0.4576, 0.2561], ["Ba", "3d", 0.7882, 0.2118, 0.7917], ["Rh", "1a", 0, 0, 0.6392], ["Rh", "1b", "1/3", "2/3", 0.1305], ["Rh", "1c", "2/3", "1/3", 0.0272], ["Ag", "3d", 0.4798, 0.5202, 0.6761], ["Ag", "3d", 0.8546, 0.1454, 0.1881]], "relaxed_in": "r²SCAN", "starting_structure": "a calculated one from the Alexandria database"}, "ground_state": {"method": "r²SCAN", "program": "our DFT code", "energy_above_hull_meV_per_atom": 51, "magnetic_order": "none"}, "run_times": {"this_property": ["Our DFT code, r²SCAN single point with Bader charges (23 atoms, 144 k-points): 95 s on 16 vCPUs (Intel Xeon)."]}}